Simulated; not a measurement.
{"formula": "ScNi4Si", "space_group": "Cmmm", "property": "electron–phonon coupling and superconductivity", "method": {"name": "Harmonic phonons and their coupling to the electrons by linear response in r²SCAN, without spin–orbit coupling, and then the isotropic Eliashberg equations, with an assumed μ* of 0.13, the conventional value (arXiv:cond-mat/9604124), which we take at the phonons' root mean square energy", "program": "dft", "known_error": "In our tests on 39 superconductors it gave 0.3 to 5.5 times the measured transition temperature, and typically 1.3 times, on 20 its λ was typically 1.5 times the value inferred from experiment, and a few metals that hardly superconduct, or don't, got transitions of up to 12 K."}, "notes": ["The mesh of phonons stands for a supercell 12 Å wide. The electrons' smearing of 0.4 eV, with which the phonons were calculated, can hide a weak charge-density wave. For the sums over the Fermi surface, the phonons and their coupling were interpolated onto a much denser mesh.", "A transition temperature of zero means that none was found down to 0.1 K."], "caution": "Some of these results are doubtful; see the notes after them.", "structure": {"cell": {"a": 4.858, "b": 7.897, "c": 3.909}, "sites": [["Sc", "2a", 0, 0, 0], ["Ni", "4f", 0.25, 0.25, 0.5], ["Ni", "4i", 0, 0.3387, 0], ["Si", "2c", 0.5, 0, 0.5]], "relaxed_in": "r²SCAN", "starting_structure": "a calculated one, made by putting other elements into a structure from the Materials Project or the Crystallography Open Database and relaxing it with the learned potential PET-OMat"}, "values": {"electron_phonon_coupling_lambda": 0.3, "lambda_by_the_element_that_moves": {"Sc": 0.06, "Ni": 0.21, "Si": 0.03}, "three_lowest_branches_share_of_lambda_percent": 24, "most_strongly_coupled_share_of_the_zone_that_gives_half_of_lambda_percent": 43, "superconducting_temperature_K": 0.0, "superconducting_temperature_at_other_mu_star_K": {"0.10": 0.11, "0.16": 0}, "superconducting_temperature_anisotropic_K": 0.0, "sommerfeld_coefficient_with_phonon_enhancement_mJ_per_K2_per_mol_of_formula_units": 11, "states_of_both_spins_at_fermi_level_per_eV_per_atom": 0.6, "plasma_energy_eV": 4.6, "root_mean_square_fermi_speed_1e6_m_per_s": 0.41, "coupling_weighted_logarithmic_mean_phonon_energy_meV": 21, "coupling_weighted_root_mean_square_phonon_energy_meV": 24, "lambda_times_mean_square_phonon_energy_meV2": 180, "phonon_energy_below_which_half_of_lambda_lies_meV": 19, "highest_phonon_energy_meV": 57}, "ground_state": {"method": "r²SCAN", "program": "dft", "energy_above_hull_meV_per_atom": 5, "magnetic_order": "none"}, "notes_on_the_results": {"notes": ["With an eighth of the points on the mesh for the Fermi surface, λ comes out within 1%. The full mesh's density of states is within 3% of the converged one. The phonons' own mesh wasn't refined. The phonons were calculated directly at none of the wavevectors that would double the primitive cell, so an instability there could be missed."]}, "run_times": {"this_property": ["r²SCAN single point, 2 runs (6 atoms): 9 s (120 k-points) and 27 s (1,280 k-points) on 4 vCPUs (Intel Xeon).", "r²SCAN relaxation (6 atoms, 504 k-points, 3 steps): 18 s on 4 vCPUs (Intel Xeon).", "r²SCAN DFPT electron–phonon coupling with its ground state, Boltzmann resistivity and Eliashberg equations (6 atoms, 9×9×9 k-mesh, 3×3×3 q-mesh, 22×22×22 fine k- and q-mesh): 12 min on 60 vCPUs (Intel Xeon).", "Together these used 12 vCPU-hours."]}}